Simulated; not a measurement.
{"formula": "BaNpMoO6", "space_group": "P312", "property": "refractive index and optical absorption", "method": {"name": "r²SCAN by independent particles, moved to HSE06's gap, without excitons, local fields, phonons or spin–orbit coupling", "program": "dft", "known_error": "We have no test on magnets, and in our tests on 54 other crystals with direct gaps over 1.2 eV, it missed the refractive index measured below the gap by 3% on average."}, "notes": ["Spin–orbit coupling, which is left out, splits a partly filled f shell, and may change the gap and this spectrum markedly.", "The onsets share the error of HSE06's gap. We have no test on such magnets, and in our tests on four magnetic dioxides of actinides HSE06 missed the measured gap by 0.3 eV on average.", "The remaining notes are on the crystal's structure and ground state.", "A partly filled 5f shell has several states in r²SCAN, and a calculation can end in one that is up to 0.1 eV per atom above the lowest, with another gap and another ranking of the magnetic orders.", "The ground state's moments on neptunium are the spins alone, without the orbital moments that spin–orbit coupling brings. The real moments on neptunium, and their order, may be quite different, or they may vanish.", "r²SCAN puts the filled 5f levels of neptunium too high and the empty ones too low, so the real gap may be much wider than r²SCAN's, as it was by 1.5 to 2 eV in our tests of three dioxides.", "With spin–orbit coupling a gap in r²SCAN is usually too narrow, so it needn't be nearer the real one than the gap without.", "r²SCAN can choose the wrong magnetic order, or give one to a crystal that really has none."], "caution": "Some of these results are doubtful; see the notes after them.", "structure": {"cell": {"a": 5.632, "c": 5.504}, "sites": [["Ba", "1a", 0, 0, 0], ["Np", "1d", "1/3", "2/3", 0.5], ["Mo", "1f", "2/3", "1/3", 0.5], ["O", "6l", 0.4012, 0.0361, 0.3016]], "relaxed_in": "r²SCAN", "starting_structure": "a calculated one from the Alexandria database"}, "values": {"refractive_index_at_long_wavelengths": 2.18, "electronic_permittivity": 4.77, "refractive_index_at_589_nm": 2.47, "refractive_index_at_589_nm_by_polarisation": {"across c": 2.66, "along c": 2.03}, "birefringence_at_long_wavelengths": 0.339, "birefringence_at_589_nm": 0.69, "abbe_number": null, "onset_of_direct_absorption_at_1_per_μm_eV": 2.4, "onset_above_band_gap_eV": 0.02, "onset_of_direct_absorption_at_10_per_μm_eV": 2.43, "direct_absorption_at_589_nm_per_μm": 0, "efficiency_of_an_ideal_solar_cell_0.5_μm_thick_by_direct_absorption_percent": 12.3}, "ground_state": {"method": "r²SCAN", "program": "dft", "energy_above_hull_meV_per_atom": 189, "magnetic_order": "antiferromagnetic", "kind_of_order_is_decided_in_this_method": false}, "notes_on_the_results": {"notes": ["Every transition is moved up by 1.42 eV, which makes the least direct gap 2.40 eV, as in HSE06. The band gap in HSE06 is 2.37 eV, and without phonons nothing is absorbed between the two.", "The transition across r²SCAN's least direct gap is forbidden or nearly so: its Kane energy 2|p|²/m is under 0.01 eV. No transition at that point up to 3.0 eV higher has a mean Kane energy of 1 eV. But absorption is strong just above that gap, so the transition across the least direct gap doesn't describe the edge.", "The polarisations' onsets lie close together: their spread, from where one reaches 1 per μm to where all do, is 0.02 eV.", "Up to 9 eV, the mean ε₂, smoothed by 0.1 eV, has peaks of 5.2 at 2.7 eV, 0.24 at 3.8 eV, 6.1 at 5.1 eV and 3.6 at 7.2 eV.", "The mean index rises by 0.5714 from 656 to 486 nm, for an Abbe number of 2.6, which doesn't count, since the crystal absorbs at or near those wavelengths.", "Sunlight (AM1.5G) offers 7.9 mA/cm² above the band gap of 2.37 eV, of which a film 500 nm thick on a mirror, with no reflection at its front, absorbs 6.5. With only the radiative loss of a perfect absorber with that gap, a film's efficiency would be 12.3%. That is as uncertain as the absorption near the edge.", "The shift exceeds the gap that it corrects, so the strength of the absorption near the edge is uncertain. Where that absorption is strong, the index is uncertain too, even at long wavelengths. In a magnet one shift for all transitions is crude, and those within an ion's own shell, which colour many such crystals, are missing. With Np, spin–orbit coupling could lower the edge by anything from almost nothing to about 1.2 eV, and no value from this spectrum is corrected for that. If p, d or f levels of Np form a band edge, spin–orbit coupling mixes them, which can brighten a weak or forbidden transition, though not one that parity forbids. r²SCAN misplaces the f levels of Np, so the transitions from or to them are unreliable.", "The order of its spins splits polarisations that the given structure makes alike, so the spread of the onsets is unsure, and the birefringence may owe something to that order.", "The remaining notes are on the crystal's structure and ground state.", "The crystal's relaxation began in space group C2 with 9 atoms in the primitive cell, and ended within 0.03 Å of the higher symmetry of space group P312.", "Against the structure on which the magnetic orders were first compared, the lowest one's relaxation strains the crystal by up to 2.3% and shifts atoms by up to 0.08 Å.", "Its orders lie further apart than couplings of spins could put them, mostly by their fillings of the 5f orbitals, so the order is in doubt."]}, "run_times": {"this_property": ["HSE06 single point with band energies, 2 runs (18 atoms, 24 k-points, bands at 7 k-points, spin-polarised): 7.3 to 29 min each on 16 vCPUs (Intel Xeon).", "PBEsol+U single point, 2 runs (18 atoms, 8 k-points, spin-polarised): 29 s to 5.2 min each on 4 vCPUs (Intel Xeon).", "PBEsol+U search for the lowest filling of the orbitals (18 atoms, 8 k-points, spin-polarised, light settings): 3.2 min on 4 vCPUs (Intel Xeon).", "r²SCAN single point with independent-particle optics, with its SCF unconverged (18 atoms, 128 k-points, 106 empty bands, spin-polarised): 13 min on 16 vCPUs (Intel Xeon).", "r²SCAN single point with independent-particle optics, 2 runs (18 atoms, 128 k-points, spin-polarised): 15 min (1 k-point for the optics, 69 empty bands) and 46 min (106 empty bands, k·p interpolation between the k-points) on 16 vCPUs (Intel Xeon).", "Together these used 30 vCPU-hours."]}}